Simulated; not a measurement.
{"step": "Hf–O + H₂ → Hf–H + H–O", "site": "one of the stack's own Hf–O bonds", "place": "0.2 Å into the orthorhombic Hf₀.₅Zr₀.₅O₂ from interface 1, orthorhombic Hf₀.₅Zr₀.₅O₂(100) under amorphous SiO₂", "stack": "orthorhombic Hf₀.₅Zr₀.₅O₂(100) on amorphous SiO₂", "series": ["the reactions of one bond (at Hf49–O205, one of the stack's own Hf–O bonds) in a stack of orthorhombic Hf₀.₅Zr₀.₅O₂(100) on amorphous SiO₂, by the reagent", "the step X–Y + H₂ → X–H + H–Y (X and Y are the bond's own atoms), at the bonds of one interface in a stack of orthorhombic Hf₀.₅Zr₀.₅O₂(100) on amorphous SiO₂, at interface 1, orthorhombic Hf₀.₅Zr₀.₅O₂(100) under amorphous SiO₂"], "model": "The clean cell has 261 atoms and is 11.3 × 11.3 Å in the plane. It repeats 13 Å of orthorhombic Hf₀.₅Zr₀.₅O₂ and 13 Å of amorphous SiO₂, with no vacuum. The periodic stack has 13 Å of orthorhombic Hf₀.₅Zr₀.₅O₂(100), at its own lattice, and 13 Å of amorphous SiO₂, with two abrupt interfaces and no hydrogen. The crystal's longest axis is normal to the interfaces, so it is polarised along them, and not across them. The glass was melted and quenched between the crystal's faces, with springs to keep the crystal whole, on the learned potential NEP89, and then annealed on the learned potential PET-MAD, while a restraint kept the layers from polarising along the normal. This one was chosen from 8 that r²SCAN relaxed, by their energies, gaps, built-in fields and odd coordinations. It was made with Hf, of which Zr then replaced half, in an ordered pattern. r²SCAN aged it by keeping whichever of 252 local disturbances lowered it, and relaxed its atoms and its period. It is one model of many possible local structures.", "method": "Plane-wave PAW DFT in our DFT code, with waves that fade out about a cutoff of 510 eV and end at 561, the one k-point (¼, ¼, ¼) and 0.01 eV of Gaussian smearing. A model of springs sketched routes for this step, with its possible partners and the sides from which they meet. PET-MAD and another learned potential followed those, and proposed 2 routes. The meta-GGA r²SCAN took a single point at each one's top, and relaxed the ends of each, with all atoms free in a fixed lattice. It ran a climbing-image nudged elastic band of five inner images on 2 of them, and the one with about the lowest top is given, with a preference for the named bonds and for low ends. The screened hybrid HSE06 then relaxed that route's ends and band again. The values in the double range-separated hybrid HISS are single points on HSE06's structures. The values in r²SCAN+rVV10 and the GGA RPBE are single points on r²SCAN's structures. The periodic images of each stage's fitted dipole are removed by this study's own model of layered dielectrics. Every functional's start, top and end were solved with a search for lower electronic states. This is one step at one site of one model, and another mechanism can be lower. The energies have no vibrations, tunnelling or temperature.", "known_errors": "Against 10 measured activation energies of H₂'s reaction with dangling bonds and of the H's loss, with zero-point terms, HSE06 was 0.35 eV off on average (16% of their size). That missed our marks, but beat predicting no change between like cases. The others' mean misses were: HISS 0.36 eV (17%), r²SCAN 0.39 eV (18%). At the Si and Ge of a channel, its barriers counted from H₂ in the gas were on average 0.33 eV too low (21%), and its energies to free an H atom 0.48 eV too high (18%). Some of the measured barriers count from H₂ dissolved in the oxide, which could move that first error by 0.1 eV (6%) either way. Those are all in Si, SiGe, SiC or SiO₂, and no other material's, passivant's or step's energy was checked. In 162 cases drawn at random, a wider search from another seed found a top over 0.1 eV lower in r²SCAN for 11, by up to 1.05 eV (65% of its barrier). In 124 cases, VASP's r²SCAN barrier on the same structures differed by 0.01 eV on average (0.9%).", "conventions": "The reaction energy is the end's less the start's. Each is this route's own local minimum, with the reactants or the products side by side, and their lowest form can lie well under it. Atoms keep their numbers in the clean stack, but for added ones and the site's own H, which follow those, and z runs across the layers. Each near atom is given in one periodic image, so a bond may cross the cell's edge. An IAO charge is an atom's charge in our DFT code's intrinsic atomic orbitals.", "bonds_in_HSE06": {"broken": ["Zr43–O205", "Hf49–O205", "H262–H263"], "formed": ["Zr43–H262", "Hf49–O250", "Hf49–H262", "O205–H263"]}, "barrier_eV": {"HSE06": 2.28, "HISS": 2.35, "r²SCAN": 2.43, "r²SCAN+rVV10": 2.44, "RPBE": 2.58}, "reverse_barrier_eV": {"HSE06": 1.88, "HISS": 1.92, "r²SCAN": 1.93, "r²SCAN+rVV10": 1.91, "RPBE": 2.19}, "reaction_energy_eV": {"HSE06": 0.4, "HISS": 0.43, "r²SCAN": 0.5, "r²SCAN+rVV10": 0.54, "RPBE": 0.38}, "eV over the neutral site alone and H₂ in the gas": {"start": {"HSE06": -0.02, "HISS": -0.04, "r²SCAN": -0.06, "r²SCAN+rVV10": -0.16, "RPBE": 0.1}, "top": {"HSE06": 2.26, "HISS": 2.32, "r²SCAN": 2.37, "r²SCAN+rVV10": 2.29, "RPBE": 2.68}, "end": {"HSE06": 0.38, "HISS": 0.4, "r²SCAN": 0.43, "r²SCAN+rVV10": 0.38, "RPBE": 0.49}}, "agreement_of_the_functionals": {"spread_of_the_barrier": "0.30 eV, or 13% of HSE06's barrier", "all_give_the_reaction_energy_one_sign": true}, "paths": {"HSE06": {"distance_along_it_angstrom": [0.0, 1.2, 3.01, 4.86, 6.82, 8.23, 10.9], "uncorrected_energy_eV": [0.0, 0.02, 0.74, 1.93, 2.28, 2.15, 0.4], "lengths_angstrom": {"Zr43–O205": [2.19, 2.18, 2.1, 2.1, 2.25, 2.54, 3.76], "Zr43–H262": [4.97, 5.17, 4.61, 3.71, 2.63, 2.36, 1.95], "Hf49–O205": [2.32, 2.35, 3.14, 3.68, 3.79, 3.39, 3.89], "Hf49–O250": [2.92, 2.92, 2.72, 2.64, 2.53, 2.3, 2.58], "Hf49–H262": [4.31, 4.09, 3.4, 2.37, 2.08, 1.95, 1.95], "O205–H263": [3.06, 2.85, 2.23, 1.81, 1.69, 1.24, 0.96], "H262–H263": [0.75, 0.75, 0.74, 0.74, 0.77, 0.94, 2.19]}}, "r²SCAN": {"distance_along_it_angstrom": [0.0, 0.82, 2.6, 4.94, 7.03, 8.38, 9.84], "uncorrected_energy_eV": [0.0, 0.03, 0.41, 1.95, 2.43, 0.99, 0.5], "lengths_angstrom": {"Zr43–O205": [2.19, 2.2, 2.13, 2.1, 2.39, 3.24, 3.75], "Zr43–H262": [4.93, 5.15, 4.55, 3.31, 2.41, 2.02, 1.95], "Hf49–O205": [2.32, 2.32, 2.85, 3.68, 3.82, 3.86, 3.89], "Hf49–O250": [2.91, 2.91, 2.75, 2.65, 2.39, 2.52, 2.58], "Hf49–H262": [4.24, 4.56, 3.69, 2.51, 1.86, 1.93, 1.94], "O205–H263": [3.01, 2.95, 2.71, 2.41, 1.48, 0.98, 0.96], "H262–H263": [0.75, 0.74, 0.74, 0.74, 0.79, 1.4, 2.17]}}}, "hydrogen's_vibrations_in_r²SCAN": {"moving_atoms_with_all_others_held": ["H262", "H263"], "harmonic_modes_per_cm": {"start": [141, 157, 214, 271, 454, 4368], "top": ["447i", 554, 684, 918, 1718, 3583], "end": [473, 779, 838, 1295, 1666, 3682], "H₂ in the gas": [4437]}, "zero_point_energy_to_add_eV": {"barrier": {"H": 0.115, "D": 0.081}, "top_over_H₂_in_the_gas": {"H": 0.19, "D": 0.13}, "reverse_barrier": {"H": -0.079, "D": -0.056}, "reaction_energy": {"H": 0.194, "D": 0.137}}}, "rates": {"about": "Estimates as (kT/h) exp(−barrier/kT), with any zero-point term above, and with no entropy or tunnelling. They are for atoms that already lie as at that end, so the supply of a reactant isn't in them. A barrier under 0.15 eV has none, nor has a path with no top between its ends, or an end that is held or that lies over a dip. The isotope ratio is from the harmonic partition functions of the modes above. An error of 0.1 eV is a factor of 18 at 125 °C, and of 6 at 400 °C.", "forward at 125 °C": {"log10_per_second": {"HSE06": -17.4, "HISS": -18.3, "r²SCAN": -19.3, "r²SCAN+rVV10": -19.4, "RPBE": -21.2}, "spread_in_decades": 3.8, "rate_over_that_with_D_for_every_moving_H": 0.9}, "forward at 400 °C": {"log10_per_second": {"HSE06": -4.8, "HISS": -5.3, "r²SCAN": -5.9, "r²SCAN+rVV10": -6.0, "RPBE": -7.0}, "spread_in_decades": 2.2, "rate_over_that_with_D_for_every_moving_H": 1.3}, "reverse at 125 °C": {"log10_per_second": {"HSE06": -9.9, "HISS": -10.4, "r²SCAN": -10.5, "r²SCAN+rVV10": -10.3, "RPBE": -13.8}, "spread_in_decades": 3.9, "rate_over_that_with_D_for_every_moving_H": 2.1}, "reverse at 400 °C": {"log10_per_second": {"HSE06": -0.3, "HISS": -0.6, "r²SCAN": -0.7, "r²SCAN+rVV10": -0.6, "RPBE": -2.7}, "spread_in_decades": 2.4, "rate_over_that_with_D_for_every_moving_H": 1.7}}, "electrons_in_HSE06": {"gap of orthorhombic Hf₀.₅Zr₀.₅O₂, eV": 5.57, "start": {"iao_charges": {"H262": 0.01, "H263": 0.0, "Hf49": 1.63, "O205": -0.86}}, "top": {"iao_charges": {"H262": 0.01, "H263": 0.09, "Hf49": 1.55, "O205": -0.91}, "localised orbitals over the valence edge of orthorhombic Hf₀.₅Zr₀.₅O₂": [{"eV": 0.32, "spin": "both", "filling": 1.0, "largest_shares": {"O205": 0.43, "O199": 0.07, "H262": 0.07}}]}, "end": {"iao_charges": {"H262": -0.29, "H263": 0.41, "Hf49": 1.52, "O205": -0.82}, "localised orbitals over the valence edge of orthorhombic Hf₀.₅Zr₀.₅O₂": [{"eV": 0.47, "spin": "both", "filling": 1.0, "largest_shares": {"H262": 0.37, "O115": 0.07, "O147": 0.07}}]}}, "ends_in_HSE06": {"start": [{"atom": "H262", "bonds_angstrom": {"H263": 0.747}}, {"atom": "H263", "bonds_angstrom": {"H262": 0.747}}, {"atom": "Hf49", "bonds_angstrom": {"O137": 1.984, "O229": 2.004, "O126": 2.097, "O132": 2.163, "O115": 2.261, "O205": 2.321}}, {"atom": "O205", "bonds_angstrom": {"Si187": 1.621, "Zr43": 2.189, "Hf49": 2.321}, "bond_angles_degrees": [94.3, 97.8, 145.4]}], "end": [{"atom": "H262", "bonds_angstrom": {"Hf49": 1.949, "Zr43": 1.953}, "bond_angles_degrees": [121.1]}, {"atom": "H263", "bonds_angstrom": {"O205": 0.96}}, {"atom": "Hf49", "bonds_angstrom": {"H262": 1.949, "O137": 1.983, "O229": 2.023, "O126": 2.087, "O132": 2.201, "O115": 2.363, "O250": 2.578}}, {"atom": "O205", "bonds_angstrom": {"H263": 0.96, "Si187": 1.598}, "bond_angles_degrees": [117.6]}]}, "near_atoms_in_HSE06_angstrom": {"start": {"H263": [1.02, 0.5, 2.74], "H262": [0.51, -0.03, 2.87], "O205": [0.09, -0.45, -0.01], "Hf49": [-1.18, 1.3, -0.87], "O132": [0.63, 2.2, -0.09], "Si187": [1.58, -0.94, 0.4], "Zr43": [-0.07, -1.79, -1.73], "O115": [-0.63, 0.0, -2.63], "O229": [-1.82, 1.66, 1.0], "O199": [2.76, 0.1, 0.35], "O196": [-1.52, -2.38, -0.35], "O137": [-2.71, 0.05, -0.89], "O138": [-2.0, -0.76, 2.01], "O147": [1.86, -1.81, -1.02], "O130": [2.5, 0.77, -2.24], "Si159": [-2.25, -2.07, 1.14], "Si176": [-2.66, 0.73, 2.0], "O106": [0.64, 2.27, -2.93], "Si175": [0.3, 3.66, 0.61], "O239": [1.96, -2.17, 1.43], "O250": [-1.02, 4.14, -0.21], "O126": [-2.25, 2.65, -2.06], "Zr45": [-4.4, 0.47, -1.73], "O218": [3.28, 0.94, 4.27], "O246": [0.94, 0.85, 6.02]}, "top, those over 0.1 Å from the start": {"H263": [0.0, 0.0, 0.0], "H262": [0.41, 0.45, -0.47], "O205": [0.15, -1.56, 0.64], "Hf49": [-1.27, 1.59, -0.91], "O132": [0.69, 2.27, -0.05], "Si187": [1.72, -1.63, 0.66], "Zr43": [-0.05, -1.89, -1.58], "O115": [-0.63, -0.02, -2.51], "O199": [2.65, -0.34, 0.52], "O196": [-1.73, -2.26, -0.47], "O137": [-2.75, 0.28, -0.87], "O147": [1.92, -2.23, -0.92], "O130": [2.42, 0.74, -2.05], "O239": [2.36, -2.73, 1.66], "O250": [-1.05, 4.02, -0.26], "O126": [-2.34, 2.77, -2.15]}, "end, those over 0.1 Å from the start": {"H263": [0.17, 0.21, 1.65], "H262": [-0.2, -0.16, -0.48], "O205": [0.56, -0.65, 1.84], "Hf49": [-1.24, 1.43, -0.9], "O132": [0.67, 2.12, -0.05], "Si187": [1.77, -1.14, 0.92], "Zr43": [-0.1, -1.66, -1.72], "O115": [-0.71, 0.07, -2.75], "O229": [-1.73, 1.54, 1.06], "O199": [2.89, -0.07, 0.56], "O196": [-1.49, -2.26, -0.29], "O137": [-2.75, 0.14, -0.92], "O138": [-2.12, -0.82, 2.13], "O147": [1.61, -1.76, -0.63], "O130": [2.41, 0.74, -2.13], "O239": [2.3, -2.48, 1.68], "O250": [-1.09, 3.92, -0.24], "O126": [-2.33, 2.69, -2.16]}}, "other_routes_in_r²SCAN": ["Its top lies 2.18 eV over the given one's, and in it O137–H262 also forms."], "run_times": ["r²SCAN relaxation in our DFT code (261 atoms): 148 s on 16 vCPUs (AMD EPYC).", "r²SCAN single point with a search for lower states in our DFT code (261 atoms): 239 s on 16 vCPUs (AMD EPYC).", "sketches of the reaction's routes from a model of springs: 5 s on 2 vCPUs (AMD EPYC).", "searches for saddles and their ends with a learned potential, and not DFT (263 atoms): 16 s on one shared H100.", "r²SCAN single point in our DFT code, 2 runs (263 atoms): 120 to 136 s each on 16 vCPUs (AMD EPYC 9755, Intel Xeon).", "r²SCAN relaxation of a reaction's end in our DFT code, 4 runs (263 atoms): 186 to 1,007 s each on 16 vCPUs (AMD EPYC, AMD EPYC 9755, Intel Xeon).", "search of the reaction's routes with the learned potential PET-MAD (263 atoms): 754 s on 16 vCPUs (AMD EPYC).", "r²SCAN elastic band in our DFT code, 2 runs (263 atoms): 4,036 to 9,192 s each on 16 vCPUs (AMD EPYC 9755, Intel Xeon).", "r²SCAN single point with a search for lower states in our DFT code, 3 runs (263 atoms): 16 to 23 s each on one H100.", "HSE06 relaxation in our DFT code (261 atoms): 552 s on 16 vCPUs (AMD EPYC).", "HSE06 single point with a search for lower states in our DFT code (261 atoms): 51 s on one H200.", "HSE06 relaxation of a reaction's end in our DFT code, 2 runs (263 atoms): 23 to 25 s each on one H100.", "HSE06 elastic band in our DFT code (263 atoms): 276 s on one H100.", "HSE06 single point with a search for lower states in our DFT code, 3 runs (263 atoms): 60 to 64 s each on one H100.", "HISS single point with a search for lower states in our DFT code, 4 runs (261 to 263 atoms): 74 to 93 s each on one H100.", "RPBE single point with a search for lower states in our DFT code, 3 runs (263 atoms): 12 to 13 s each on one H100.", "RPBE single point with a search for lower states in our DFT code (261 atoms): 141 s on 16 vCPUs (AMD EPYC).", "r²SCAN+rVV10 single point with a search for lower states in our DFT code, 3 runs (263 atoms): 13 to 14 s each on one H100.", "r²SCAN+rVV10 single point with a search for lower states in our DFT code (261 atoms): 335 s on 16 vCPUs (Intel Xeon).", "r²SCAN displacements of hydrogen in our DFT code, 3 runs (263 atoms): 848 to 1,195 s each on 16 vCPUs (AMD EPYC 9755, Intel Xeon)."]}